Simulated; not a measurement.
{"formula": "ZrSiO4", "space_group": "I4_1/a", "property": "phonon spectrum", "method": {"name": "harmonic phonons by finite displacements in r²SCAN", "program": "The DFT code for the forces and phonopy 4.13 for the interpolation, with our own scripts for the force constants and sums", "known_error": "In our tests of r²SCAN on insulators without moments, the highest optical frequency at Γ, without any longitudinal shift, was typically 1.3% from the measured one (91 crystals) and the entropy at 298 K 1.2% (62), with nine in ten within about 6 and 4%, but one soft polar mode was 30% too low."}, "notes": ["The force constants are from frozen waves at 10 distinct wavevectors, on a superlattice that is at least 13 Å across.", "The LO–TO splitting is from Born charges and ε∞ found by perturbation theory with r²SCAN.", "The optical frequencies at Γ are without the shift of the longitudinal modes.", "The sums over the modes are given whether or not the crystal survives to each temperature, and leave out anharmonicity and thermal expansion.", "An instability between the calculated wavevectors could be missed, as could a weak one to a uniform strain.", "The Debye temperature is that of a Debye spectrum with the same mean frequency, and can lie far from the usual one, which rests on the sound waves.", "The dispersion's lines are in the reciprocal axes of the conventional cell, and run from Γ up to the wave that doubles the primitive cell. At ζ = 0 the longitudinal modes have their shift for that direction.", "Wavevectors q are in the reciprocal axes of the conventional cell.", "The remaining notes are on the crystal's structure and ground state.", "The measured crystal that matches it was made under high pressure, and may be only metastable at normal pressure.", "A real form can lie above another if it is made at high pressure or temperature. DFT can also misrank two forms, as r²SCAN puts rutile above anatase, and hcp Co above bcc.", "The gap in r²SCAN is typically 20 to 30% too narrow, by our tests."], "values": {"has_imaginary_modes": false, "highest_frequency_cm-1": 1022, "optical_frequencies_at_gamma_cm-1": [200, 200, 237, 240, 240, 264, 293, 293, 323, 346, 360, 360, 360, 392, 402, 451, 451, 461, 496, 496, 552, 552, 597, 604, 625, 794, 836, 846, 847, 847, 862, 890, 890], "highest_longitudinal_frequency_at_gamma_cm-1": 1022, "frequencies_at_zone_boundary_cm-1": {"q = (0, 0, 1)": [112, 112, 154, 154, 221, 221, 240, 240, 249, 249, 280, 280, 338, 338, 358, 358, 452, 452, 472, 472, 516, 516, 521, 521, 545, 545, 646, 646, 850, 850, 850, 850, 879, 879, 890, 890], "q = (1/2, 0, 1/2)": [148, 158, 176, 201, 205, 248, 267, 273, 275, 282, 297, 300, 324, 324, 369, 382, 392, 405, 438, 465, 480, 490, 515, 565, 568, 585, 604, 611, 791, 800, 858, 862, 868, 878, 901, 1001], "q = (1/2, 1/2, 0)": [152, 152, 171, 171, 218, 218, 258, 258, 283, 283, 329, 329, 338, 338, 380, 380, 406, 406, 419, 419, 457, 457, 552, 552, 587, 587, 610, 610, 815, 815, 830, 830, 894, 894, 920, 920]}, "dispersion_cm-1": {"(ζ, 0, 0)": {"ζ = 0": [0, 0, 0, 200, 200, 237, 240, 264, 290, 293, 293, 323, 346, 360, 360, 392, 402, 419, 451, 451, 461, 496, 552, 552, 559, 597, 604, 625, 794, 836, 846, 847, 862, 890, 890, 1022], "ζ = 1/2": [143, 149, 196, 197, 205, 245, 245, 277, 280, 287, 306, 309, 315, 319, 362, 377, 397, 422, 424, 472, 483, 491, 514, 561, 569, 585, 594, 620, 791, 801, 858, 863, 869, 874, 904, 1001], "ζ = 1": [112, 112, 154, 154, 221, 221, 240, 240, 249, 249, 280, 280, 338, 338, 358, 358, 452, 452, 472, 472, 516, 516, 521, 521, 545, 545, 646, 646, 850, 850, 850, 850, 879, 879, 890, 890]}, "(ζ, ζ, 0)": {"ζ = 0": [0, 0, 0, 200, 200, 237, 240, 264, 290, 293, 293, 323, 346, 360, 360, 392, 402, 419, 451, 451, 461, 496, 552, 552, 559, 597, 604, 625, 794, 836, 846, 847, 862, 890, 890, 1022], "ζ = 1/4": [107, 110, 189, 193, 217, 231, 255, 263, 281, 286, 316, 323, 343, 351, 364, 377, 379, 416, 417, 443, 462, 514, 518, 564, 567, 600, 602, 609, 807, 825, 840, 851, 869, 874, 899, 998], "ζ = 1/2": [152, 152, 171, 171, 218, 218, 258, 258, 283, 283, 329, 329, 338, 338, 380, 380, 406, 406, 419, 419, 457, 457, 552, 552, 587, 587, 610, 610, 815, 815, 830, 830, 894, 894, 920, 920]}, "(0, 0, ζ)": {"ζ = 0": [0, 0, 0, 200, 200, 237, 240, 240, 293, 293, 300, 323, 346, 360, 360, 392, 402, 448, 451, 451, 461, 496, 496, 552, 552, 604, 625, 669, 836, 846, 847, 847, 862, 890, 890, 904], "ζ = 1/2": [68, 68, 125, 183, 183, 239, 240, 240, 273, 273, 284, 324, 337, 347, 347, 380, 431, 460, 461, 462, 462, 506, 506, 549, 549, 578, 632, 662, 840, 849, 849, 857, 859, 890, 890, 897], "ζ = 1": [112, 112, 154, 154, 221, 221, 240, 240, 249, 249, 280, 280, 338, 338, 358, 358, 452, 452, 472, 472, 516, 516, 521, 521, 545, 545, 646, 646, 850, 850, 850, 850, 879, 879, 890, 890]}}, "density_of_states": {"bin_width_cm-1": 100, "percent_of_modes": [1, 10, 19, 17, 14, 13, 5, 2, 16, 4, 0]}, "mean_frequency_cm-1": 479, "mean_frequency_by_element_cm-1": {"Zr": 232, "Si": 554, "O": 522}, "debye_temperature_of_the_mean_frequency_K": 919, "widest_gap_cm-1": 108, "branch_groups": [{"branches": 28, "range_cm-1": [0, 669], "kinetic_energy_percent": {"O": 65, "Zr": 21, "Si": 14}}, {"branches": 8, "range_cm-1": [777, 1022], "kinetic_energy_percent": {"O": 72, "Si": 27}}], "zero_point_energy_meV_per_atom": 89.1, "vibrational_free_energy_meV_per_atom": {"50 K": 89, "100 K": 89, "200 K": 84, "298 K": 73, "600 K": 9, "1000 K": -127}, "vibrational_entropy_J_per_K_mol_atoms": {"50 K": 0.3, "100 K": 2.0, "200 K": 7.5, "298 K": 13.1, "600 K": 26.7, "1000 K": 38.5}, "isochoric_heat_capacity_J_per_K_mol_atoms": {"50 K": 0.9, "100 K": 4.6, "200 K": 11.8, "298 K": 16.3, "600 K": 21.9, "1000 K": 23.8}, "isochoric_specific_heat_at_298_K_J_per_g_K": 0.534, "mean_on_site_force_constant_N_per_m": {"Zr": 354, "Si": 627, "O": 305}, "rms_displacement_along_one_axis_at_298_K_Å": {"Zr": 0.052, "Si": 0.053, "O": 0.065}, "rms_displacement_along_one_axis_at_0_K_Å": {"Zr": 0.031, "Si": 0.038, "O": 0.05}, "rms_displacement_by_axis_at_298_K_Å": {"Zr": {"c": 0.051, "perpendicular to c": 0.053}, "Si": {"c": 0.058, "perpendicular to c": 0.05}, "O": {"c": 0.067, "perpendicular to c": 0.064}}}, "measured": ["Measured on ZrSiO4 (zircon, I41/amd): Debye temperature 725 K (from elastic constants set iii).", "Measured on ZrSiO4 (zircon, metamict): Debye temperature 607.5 K (single crystal, 298 K, from elastic constants, metamict (radiation-damaged), another sample, Hill average, ultrasonic pulse).", "Measured on ZrSiO4 (phase not stated): heat capacity 98.7 J/(mol K) (298 K).", "Measured on ZrSiO4 (tetragonal, I41/amd): heat capacity 98.83 J/(mol K) (298 K).", "Measured on ZrSiO4 (phase not stated): heat capacity 98.7 J/(mol K), or 16.4 J/(K·mol of atoms) (298 K).", "Measured: highest zone-centre phonon 887 cm⁻¹ (298 K, Raman).", "Measured on ZrSiO4 (zircon, I41/amd): standard entropy 84 J/(mol K) (298 K).", "Measured on ZrSiO4 (zircon, I41/amd): standard entropy 82.52 J/(mol K) (298 K).", "Measured on ZrSiO4 (phase not stated): standard entropy 84.03 J/(mol K), or 14.01 J/(K·mol of atoms) (298.15 K)."], "structure": {"origin_choice": 2, "cell": {"a": 4.739, "c": 10.534}, "sites": [["Zr", "4a", 0, 0.25, 0.125], ["Si", "4b", 0, 0.25, 0.625], ["O", "16f", 0.1569, 0.0087, 0.2977]], "relaxed_in": "r²SCAN", "starting_structure": "a measured one from the Crystallography Open Database"}, "ground_state": {"method": "r²SCAN", "program": "dft", "energy_above_hull_meV_per_atom": 69, "magnetic_order": "none"}, "notes_on_the_results": {"notes": ["The zone's boundary is listed only where a wave doubles the cell. The softest mode there has 69% of its kinetic energy on Zr, 21% on O and 11% on Si, and moves the atoms mostly perpendicular to c. Zr moves furthest.", "The remaining notes are on the crystal's structure and ground state.", "The crystal lies 69 meV per atom above another structure of this formula, a measured one (COD 9005518) in space group I4_1/amd."]}, "run_times": {"this_property": ["r²SCAN single point, 11 runs (12 atoms, 128 k-points): 8 to 15 s each on 4 vCPUs (AMD EPYC), summing to 2.3 min.", "r²SCAN single point, 87 runs: from 6 s (24 atoms, 64 k-points) to 22 s (48 atoms, 32 k-points) on 16 vCPUs (AMD EPYC), summing to 22 min.", "r²SCAN DFPT permittivity and Born charges with their ground state (12 atoms, 75 k-points, further k-points of its own for the field's response): 6 s on 16 vCPUs (AMD EPYC).", "phonopy, phonon spectrum and thermal properties from given force constants (12 atoms): 8 s on 4 vCPUs (AMD EPYC).", "phonopy, phonon density of states from given force constants (12 atoms): 3 s on 4 vCPUs (AMD EPYC).", "phonopy, phonon dispersion from given force constants (12 atoms): 1 s on 4 vCPUs (AMD EPYC).", "Together these used 6.0 vCPU-hours."]}}